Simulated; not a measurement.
{"formula": "Nb5Mo", "space_group": "Cmmm", "property": "optical response and colour of a metal", "method": {"name": "r²SCAN", "program": "dft", "known_error": "In our tests on 21 metals, its reflectance near 633 nm missed the measured one by 4 percentage points in the median, but by 19 to 28 in copper, TiN and AuAl₂, and in an earlier test by 38 in VN."}, "notes": ["The spectrum is that of independent particles, without local fields or spin–orbit coupling. The free electrons' damping isn't calculated, but taken as 0.1 eV. The transitions between bands are smeared by 0.1 eV, and their lifetimes, which would smooth peaks and dips, are left out.", "A reflectance is a flat surface's at normal incidence, and the colour is that of its mirror reflection in daylight. They and ε are means over polarisations. The film is free-standing and has that mean ε, and the sunlight is AM1.5G. The sphere is far smaller than the wavelength, and a value for a range is a mean over photon energy.", "The lowest plasmon is taken as the first energy at which ε₁ rises through zero with an ε₂ under 2, or under 5 if that zero is sharp. The strongest peak of energy loss can lie far higher. Over 8 eV ε₁ often grazes zero, so the plasmon can be many eV wide, and another zero could have counted. Its energy hasn't been tested against measurement."], "caution": "The crystal's structure or ground state is in some doubt; see the notes after the results.", "values": {"unscreened_plasma_energy_of_free_electrons_eV": 7.34, "least_unscreened_plasma_energy_over_polarisations_eV": 6.92, "polarisation_of_plasmon_and_onset": "along c", "lowest_plasmon_eV": 10.83, "interband_onset_eV": null, "reflectance_percent": {"450 nm": 59, "550 nm": 57, "633 nm": 58, "650 nm": 58}, "permittivity_at_633_nm": {"ε1": -2.8, "ε2": 23}, "interband_ε2": {"0.5 eV": 97, "0.75 eV": 31, "1 eV": 19, "1.25 eV": 18, "1.5 eV": 19, "2 eV": 23, "3 eV": 19, "5 eV": 22}, "plasmonic_quality_−ε1/ε2_at_633_nm": 0.12, "colour_CIELAB": {"L*": 81, "a*": 1, "b*": -1, "C*": 1}, "sunlight_absorbed_by_an_opaque_piece_percent": 31, "daylight_through_a_10_nm_film_percent": 18, "width_of_hyperbolic_range_eV": 0.0, "absorption_of_a_small_sphere_in_water_um2_per_um3": {"400 to 700 nm": 12, "700 to 1350 nm": 4.2}, "mean_interband_ε2_from_800_to_2500_nm": 29}, "structure": {"cell": {"a": 4.602, "b": 14.012, "c": 3.266}, "sites": [["Nb", "2a", 0, 0, 0], ["Nb", "4i", 0, 0.3384, 0], ["Nb", "4j", 0, 0.1678, 0.5], ["Mo", "2c", 0.5, 0, 0.5]], "relaxed_in": "r²SCAN", "starting_structure": "a calculated one from the Alexandria database"}, "ground_state": {"method": "r²SCAN", "program": "dft", "energy_above_hull_meV_per_atom": 13, "magnetic_order": "none"}, "notes_on_the_results": {"notes": ["The free electrons' plasma energy is 7.34 eV (6.9 along a, 7.0 along b and 8.0 along c). The plasmon is given for light polarised along c, where the crystal conducts best. That polarisation's ε₁ first rises through zero at 4.38 eV, but with an ε₂ of 17 that is too damped to count as a plasmon. The lowest zero that is sharp, or has little loss, is the plasmon at 10.83 eV.", "Up to 8 eV, the mean ε₂ of the transitions between bands has local peaks of 24 at 2.5 eV and 23 at 4.8 eV. For light polarised along c, the ε₂ of the transitions between bands is already over 1 at 0.3 eV, the lowest energy that is looked at, so no onset is given. A clear window, in which it stays under 1 just above the plasmon, is looked for only where the plasmon lies under 5 eV.", "The absorption of a small sphere of it in water has no strong, clear peak between 0.5 and 5 eV. The sphere's plasmon needs ε₁ near −3.5 and a small ε₂.", "From 3.81 eV to 4.38 eV, ε₁ is negative for one polarisation and positive for another, and that is the widest of several such stretches. But to count as hyperbolic it has to be larger in size than ε₂ in both, and no such range is 0.05 eV wide. Within that stretch it comes nearest at 4.08 eV, where ε is 0.99 + 17i along a, 0.99 + 16i along b and −1.0 + 17i along c.", "The remaining notes are on the crystal's structure and ground state.", "Another structure of this formula, one from Alexandria in space group P4/mmm, lies 6 meV per atom below the crystal."]}, "run_times": {"this_property": ["r²SCAN single point with independent-particle optics (6 atoms, 560 k-points, 62 empty bands): 30 min on 4 vCPUs (AMD EPYC)."]}}